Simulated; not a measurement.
{"formula": "YAlO3", "space_group": "R-3c", "property": "phonon spectrum", "method": {"name": "harmonic phonons by finite displacements in r²SCAN", "program": "The DFT code for the forces and phonopy 4.13 for the interpolation, with our own scripts for the force constants and sums", "known_error": "In our tests of r²SCAN on insulators without moments, the highest optical frequency at Γ, without any longitudinal shift, was typically 1.3% from the measured one (91 crystals) and the entropy at 298 K 1.2% (62), with nine in ten within about 6 and 4%, but one soft polar mode was 30% too low."}, "notes": ["The force constants are from frozen waves at 8 distinct wavevectors, on a superlattice that is at least 14 Å across.", "The LO–TO splitting is from Born charges and ε∞ found by perturbation theory with r²SCAN.", "The optical frequencies at Γ are without the shift of the longitudinal modes.", "The sums over the modes are given whether or not the crystal survives to each temperature, and leave out anharmonicity and thermal expansion.", "An instability between the calculated wavevectors could be missed, as could a weak one to a uniform strain.", "The Debye temperature is that of a Debye spectrum with the same mean frequency, and can lie far from the usual one, which rests on the sound waves.", "The dispersion's lines are in the reciprocal axes of the conventional cell, and run from Γ up to the wave that doubles the primitive cell. A point with * is interpolated, which is least sure for the lowest branches, and can make a real mode imaginary. At ζ = 0 the longitudinal modes have their shift for that direction.", "Wavevectors q are in the reciprocal axes of the conventional cell.", "The remaining notes are on the crystal's structure and ground state.", "The gap in r²SCAN is typically 20 to 30% too narrow, by our tests."], "caution": "The crystal's structure or ground state is in some doubt; see the notes after the results.", "structure": {"cell": {"a": 5.261, "c": 12.638}, "sites": [["Y", "6a", 0, 0, 0.25], ["Al", "6b", 0, 0, 0], ["O", "18e", 0.4264, 0, 0.25]], "relaxed_in": "r²SCAN", "starting_structure": "a calculated one from the Open Quantum Materials Database"}, "values": {"has_imaginary_modes": false, "highest_frequency_cm-1": 790, "optical_frequencies_at_gamma_cm-1": [33, 33, 83, 116, 196, 196, 244, 244, 335, 335, 371, 434, 463, 463, 469, 491, 505, 505, 506, 506, 520, 557, 557, 641, 703, 703, 780], "highest_longitudinal_frequency_at_gamma_cm-1": 790, "frequencies_at_zone_boundary_cm-1": {"q = (0, 1/2, 1)": [57, 97, 120, 153, 156, 164, 226, 232, 246, 297, 300, 360, 362, 364, 384, 427, 434, 445, 460, 478, 516, 560, 575, 592, 646, 653, 685, 688, 704, 747], "q = (1/2, 0, 1/2)": [89, 89, 123, 123, 148, 148, 179, 179, 223, 223, 342, 342, 365, 365, 410, 410, 465, 465, 486, 486, 509, 509, 593, 593, 621, 621, 640, 640, 784, 784], "q = (0, 0, 3/2)": [126, 126, 126, 126, 139, 139, 244, 244, 244, 244, 358, 358, 418, 418, 418, 418, 430, 430, 520, 520, 520, 520, 560, 560, 622, 622, 622, 622, 770, 770]}, "dispersion_cm-1": {"(ζ, 0, 0)": {"ζ = 0": [0, 0, 0, 33, 33, 83, 116, 196, 244, 244, 258, 335, 341, 371, 434, 463, 469, 491, 502, 505, 505, 506, 520, 557, 557, 641, 659, 703, 780, 790], "ζ = 3/4": [107, 113, 125, 129, 161, 161, 208, 229, 240, 249, 284, 367, 384, 388, 395, 443, 451, 459, 461, 511, 516, 522, 559, 603, 613, 616, 633, 676, 760, 770], "ζ = 3/2": [57, 97, 120, 153, 156, 164, 226, 232, 246, 297, 300, 360, 362, 364, 384, 427, 434, 445, 460, 478, 516, 560, 575, 592, 646, 653, 685, 688, 704, 747]}, "(ζ, ζ, 0)": {"ζ = 0": [0, 0, 0, 33, 33, 83, 116, 196, 244, 244, 258, 335, 341, 371, 434, 463, 469, 491, 502, 505, 505, 506, 520, 557, 557, 641, 659, 703, 780, 790], "ζ = 1/3*": [84, 87, 119, 130, 166, 166, 199, 229, 231, 264, 328, 342, 345, 366, 396, 422, 445, 450, 479, 492, 513, 530, 568, 613, 624, 640, 656, 666, 761, 761], "ζ = 1/2": [57, 97, 120, 153, 156, 164, 226, 232, 246, 297, 300, 360, 362, 364, 384, 427, 434, 445, 460, 478, 516, 560, 575, 592, 646, 653, 685, 688, 704, 747]}, "(0, 0, ζ)": {"ζ = 0": [0, 0, 0, 33, 33, 116, 196, 196, 244, 244, 272, 335, 335, 371, 463, 463, 469, 491, 505, 505, 506, 506, 520, 552, 557, 557, 703, 703, 754, 780], "ζ = 3/4*": [84, 84, 104, 104, 112, 142, 222, 222, 247, 247, 275, 357, 357, 388, 430, 475, 475, 481, 481, 485, 535, 545, 545, 551, 551, 559, 682, 682, 759, 778], "ζ = 3/2": [126, 126, 126, 126, 139, 139, 244, 244, 244, 244, 358, 358, 418, 418, 418, 418, 430, 430, 520, 520, 520, 520, 560, 560, 622, 622, 622, 622, 770, 770]}}, "density_of_states": {"bin_width_cm-1": 40, "percent_of_modes": [0, 2, 7, 9, 4, 8, 4, 2, 5, 7, 5, 9, 7, 6, 4, 6, 6, 1, 3, 4]}, "mean_frequency_cm-1": 401, "mean_frequency_by_element_cm-1": {"Y": 169, "Al": 447, "O": 463}, "debye_temperature_of_the_mean_frequency_K": 769, "widest_gap_cm-1": 0, "zero_point_energy_meV_per_atom": 74.6, "vibrational_free_energy_meV_per_atom": {"50 K": 74, "100 K": 73, "200 K": 66, "298 K": 52, "600 K": -26, "1000 K": -182}, "vibrational_entropy_J_per_K_mol_atoms": {"50 K": 1.0, "100 K": 3.8, "200 K": 10.6, "298 K": 16.9, "600 K": 31.4, "1000 K": 43.4}, "isochoric_heat_capacity_J_per_K_mol_atoms": {"50 K": 2.3, "100 K": 6.4, "200 K": 13.6, "298 K": 18.0, "600 K": 22.7, "1000 K": 24.1}, "isochoric_specific_heat_at_298_K_J_per_g_K": 0.549, "mean_on_site_force_constant_N_per_m": {"Y": 213, "Al": 348, "O": 236}, "rms_displacement_along_one_axis_at_298_K_Å": {"Y": 0.076, "Al": 0.055, "O": 0.08}, "rms_displacement_along_one_axis_at_0_K_Å": {"Y": 0.038, "Al": 0.04, "O": 0.055}, "rms_displacement_by_axis_at_298_K_Å": {"Y": {"c": 0.091, "perpendicular to c": 0.067}, "Al": {"c": 0.055, "perpendicular to c": 0.055}, "O": {"c": 0.089, "perpendicular to c": 0.076}}}, "measured": ["Measured on YAlO3 (Pnma): heat capacity 91.3 J/(mol K) (298 K, quoted from Aggarwal et al.).", "Measured on YAlO3 (Pnma): heat capacity 18.26 J/(K·mol of atoms) (298 K, quoted from Aggarwal et al.)."], "ground_state": {"method": "r²SCAN", "program": "dft", "energy_above_hull_meV_per_atom": 26, "magnetic_order": "none"}, "notes_on_the_results": {"notes": ["The zone's boundary is listed only where a wave doubles the cell. The softest mode there has 76% of its kinetic energy on Y and 24% on O. Y moves furthest.", "The spectrum has no gap wider than 6 cm⁻¹.", "The remaining notes are on the crystal's structure and ground state.", "The crystal lies 26 meV per atom above another structure of this formula, one from the Materials Project in space group Pnma."]}, "run_times": {"this_property": ["r²SCAN single point, 30 runs: from 7 s (10 atoms, 128 k-points) to 38 s (20 atoms, 64 k-points) on 4 vCPUs (AMD EPYC), summing to 12 min.", "r²SCAN single point, 33 runs (40 atoms, 32 k-points): 13 to 24 s each on 16 vCPUs (AMD EPYC), summing to 10 min.", "r²SCAN DFPT permittivity and Born charges with their ground state (10 atoms, 108 k-points, further k-points of its own for the field's response): 11 s on 4 vCPUs (AMD EPYC).", "phonopy, phonon spectrum and thermal properties from given force constants (10 atoms): 3 s on 4 vCPUs (Intel Xeon).", "phonopy, phonon density of states from given force constants (10 atoms): 3 s on 4 vCPUs (Intel Xeon).", "phonopy, phonon dispersion from given force constants (10 atoms): 2 s on 4 vCPUs (Intel Xeon).", "Together these used 3.6 vCPU-hours."]}}